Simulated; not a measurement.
{"formula": "C14H10O10", "space_group": "P-1", "property": "electric field gradients and quadrupole couplings", "method": {"name": "r²SCAN+rVV10", "program": "dft", "known_error": "In our tests on 74 crystals, 83 quadrupole couplings of various elements lay typically 10% from the measured ones, and within 25% four times in five, though small ones can be far off."}, "notes": ["The gradients are for atoms at rest. Vzz is the tensor's principal value of largest size. A coupling is the size of eQVzz/h, for the isotope's tabulated quadrupole moment Q (Stone, IAEA, INDC(NDS)-0833, 2021). A site's number counts its element's sites in the structure's order.", "Our tests had no ²H. Where water or a CH₃, NH₃ or NH₄ group turns, a measured coupling is an average, and can be far smaller.", "The remaining notes are on the crystal's structure and ground state.", "In a crystal of molecules, the gap in r²SCAN+rVV10 was typically 35 to 45% narrower than by G₀W₀ in our tests."], "caution": "Some of these results are doubtful; see the notes after them.", "structure": {"cell": {"a": 4.589, "b": 7.518, "c": 9.138, "alpha": 101.46, "beta": 96.13, "gamma": 103.98}, "sites": [["C", "2i", 0.0451, 0.4734, 0.2847], ["C", "2i", 0.0592, 0.362, 0.7028], ["C", "2i", 0.0679, 0.6785, 0.8391], ["C", "2i", 0.2814, 0.3567, 0.8163], ["C", "2i", 0.286, 0.6683, 0.9537], ["C", "2i", 0.3923, 0.5071, 0.9417], ["C", "2i", 0.3948, 0.817, 0.0894], ["H", "2i", 0.0164, 0.1974, 0.1509], ["H", "2i", 0.2307, 0.7716, 0.4798], ["H", "2i", 0.2663, 0.1025, 0.4451], ["H", "2i", 0.3251, 0.3638, 0.3899], ["H", "2i", 0.4002, 0.0858, 0.2951], ["O", "2i", 0.0544, 0.7867, 0.4147], ["O", "2i", 0.2602, 0.4823, 0.3985], ["O", "2i", 0.305, 0.9585, 0.1187], ["O", "2i", 0.3875, 0.1996, 0.8024], ["O", "2i", 0.4242, 0.1682, 0.3974]], "relaxed_in": "r²SCAN+rVV10", "starting_structure": "a measured one from the Crystallography Open Database"}, "values": {"sites": {"C1": {"Vzz_1e21_V_per_m2": -2.65, "asymmetry": 0.09}, "C2": {"Vzz_1e21_V_per_m2": -2.8, "asymmetry": 0.37}, "C3": {"Vzz_1e21_V_per_m2": 1.96, "asymmetry": 0.25}, "C4": {"Vzz_1e21_V_per_m2": 3.27, "asymmetry": 0.81}, "C5": {"Vzz_1e21_V_per_m2": -1.21, "asymmetry": 0.84}, "C6": {"Vzz_1e21_V_per_m2": 2.04, "asymmetry": 0.15}, "C7": {"Vzz_1e21_V_per_m2": -3.69, "asymmetry": 0.37}, "H1": {"Vzz_1e21_V_per_m2": 2.8, "asymmetry": 0.07, "isotope": "2H", "quadrupole_coupling_size_MHz": 0.194, "highest_NQR_line_MHz": 0.149}, "H2": {"Vzz_1e21_V_per_m2": 2.89, "asymmetry": 0.13, "isotope": "2H", "quadrupole_coupling_size_MHz": 0.2, "highest_NQR_line_MHz": 0.156}, "H3": {"Vzz_1e21_V_per_m2": 4.09, "asymmetry": 0.08, "isotope": "2H", "quadrupole_coupling_size_MHz": 0.283, "highest_NQR_line_MHz": 0.218}, "H4": {"Vzz_1e21_V_per_m2": 2.72, "asymmetry": 0.14, "isotope": "2H", "quadrupole_coupling_size_MHz": 0.188, "highest_NQR_line_MHz": 0.148}, "H5": {"Vzz_1e21_V_per_m2": 2.94, "asymmetry": 0.12, "isotope": "2H", "quadrupole_coupling_size_MHz": 0.203, "highest_NQR_line_MHz": 0.158}, "O1": {"Vzz_1e21_V_per_m2": 14.8, "asymmetry": 0.6, "Vzz_axis": "at 46° to the line to its nearest atom, an H", "isotope": "17O", "quadrupole_coupling_size_MHz": 9.16, "highest_NQR_line_MHz": 2.59}, "O2": {"Vzz_1e21_V_per_m2": 14.9, "asymmetry": 0.53, "Vzz_axis": "at 46° to the line to its nearest atom, an H", "isotope": "17O", "quadrupole_coupling_size_MHz": 9.25, "highest_NQR_line_MHz": 2.64}, "O3": {"Vzz_1e21_V_per_m2": -12.5, "asymmetry": 0.4, "Vzz_axis": "at 88° to its shortest bond (to C)", "isotope": "17O", "quadrupole_coupling_size_MHz": 7.75, "highest_NQR_line_MHz": 2.26}, "O4": {"Vzz_1e21_V_per_m2": 15.8, "asymmetry": 0.2, "Vzz_axis": "at 28° to its shortest bond (to C)", "isotope": "17O", "quadrupole_coupling_size_MHz": 9.77, "highest_NQR_line_MHz": 2.91}, "O5": {"Vzz_1e21_V_per_m2": -12.0, "asymmetry": 0.95, "Vzz_axis": "at 90° to the line to its nearest atom, an H", "isotope": "17O", "quadrupole_coupling_size_MHz": 7.45, "highest_NQR_line_MHz": 1.99}}}, "ground_state": {"method": "r²SCAN+rVV10", "program": "dft", "energy_above_hull_meV_per_atom": 151, "magnetic_order": "none"}, "notes_on_the_results": {"notes": ["By Löwdin's projections, O1's p orbital along the axis of Vzz holds 1.34 electrons, and the two across it 1.76 each on average; O2's p orbital along the axis of Vzz holds 1.34 electrons, and the two across it 1.76 each on average; O4's p orbital along the axis of Vzz holds 1.27 electrons, and the two across it 1.70 each on average. These counts move charge from anions to cations, so they compare only between sites with like neighbours, and to about 0.03 electron. In our tests such counts followed large changes of a gradient, but not always those of about 10%.", "Where the asymmetry is near 1, Vzz's sign and axis say little."]}, "run_times": {"this_property": ["r²SCAN+rVV10 single point with electric field gradients (34 atoms, 160 k-points): 26 s on 16 vCPUs (Intel Xeon).", "r²SCAN+rVV10 single point (34 atoms, 160 k-points): 35 s on 16 vCPUs (Intel Xeon).", "Together these used 16 vCPU-minutes."]}}